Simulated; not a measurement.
{"series": "Reduction of Ge(IV) with 1 × chloride, at a net charge of q, to Ge(II), with a proton for each electron", "what_changes": "the net charge q, by protons", "about": "These values are gathered from the members' own records, and the series may have further members that aren't given here. A pair of members is compared in the methods that have both. The methods disagree on it if two put it in opposite orders, each by more than any stated margin, and it's otherwise too close to tell if one is within that margin. Signs are counted likewise. A percentage is null where the mean size is within the margin. Agreement between methods doesn't show that they're right.", "quantities": [{"quantity": "standard potential against the hydrogen electrode, in V, with no outer waters", "methods_and_checks": ["Single points in def2-TZVPD and SMD water, with any CCSD(T) in a local approximation (DLPNO) and near its basis limit, on B3LYP-D4's structures and vibrations of the lowest forms that a learned potential proposed, at 25 °C. Each species' form was chosen by ωB97M-V, allowing for outer waters, and so needn't be its lowest without them, or in another method. Against 76 potentials that were measured, or follow from measured constants, ωB97M-V's values with no outer waters were 0.47 V off on average (83% of their mean size), with a mean error of +0.43. The other methods' average misses were: PBE0-D3(BJ) 0.36, r²SCAN-D4 0.27, LC-ωPBE-D3(BJ) 0.44, CCSD(T) 0.29 (on 12). Between like-charged cases that differ only in the ion or the ligand, the 104 changes were off by 29% of their measured mean size, and 99% of the 83 of 0.2 V or more had the right sign. Within one oxidation state, the 46 changes were off by 18% of their measured mean size, and 100% of the 35 of 0.2 V or more had the right sign. The check of ωB97M-V, whose marks were 0.3 V, 50% and 85%, was missed."], "members": [{"member": "q = 0", "note": "[GeCl(OH)₃] + 2 H⁺ + 2 e⁻ ⇌ [GeCl(OH)(H₂O)₂].", "ωB97M-V": -0.24, "PBE0-D3(BJ)": -0.25, "r²SCAN-D4": -0.34, "LC-ωPBE-D3(BJ)": -0.4, "CCSD(T)": -0.23}, {"member": "q = −1", "note": "[GeCl(OH)₄]⁻ + 2 H⁺ + 2 e⁻ ⇌ [GeCl(OH)₂]⁻ + 2 H₂O.", "ωB97M-V": -0.12, "PBE0-D3(BJ)": -0.11, "r²SCAN-D4": -0.23, "LC-ωPBE-D3(BJ)": -0.21, "CCSD(T)": -0.06}], "agreement": {"margin": 0.05, "all methods": {"on_each_member's_sign": {"agree": 2, "disagree": 0}, "on_each_pair's_order": {"agree": 1, "disagree": 0}}, "PBE0-D3(BJ) against ωB97M-V": {"on_each_member's_sign": {"agree": 2, "disagree": 0}, "on_each_pair's_order": {"agree": 1, "disagree": 0}, "mean_difference": 0.0, "mean_absolute_difference_as_percent_of_the_mean_size": 5.6, "mean_absolute_difference_in_changes_between_members_as_percent_of_their_mean_size": 16.7}, "r²SCAN-D4 against ωB97M-V": {"on_each_member's_sign": {"agree": 2, "disagree": 0}, "on_each_pair's_order": {"agree": 1, "disagree": 0}, "mean_difference": -0.105, "mean_absolute_difference_as_percent_of_the_mean_size": 58.3, "mean_absolute_difference_in_changes_between_members_as_percent_of_their_mean_size": 8.3}, "LC-ωPBE-D3(BJ) against ωB97M-V": {"on_each_member's_sign": {"agree": 2, "disagree": 0}, "on_each_pair's_order": {"agree": 1, "disagree": 0}, "mean_difference": -0.125, "mean_absolute_difference_as_percent_of_the_mean_size": 69.4, "mean_absolute_difference_in_changes_between_members_as_percent_of_their_mean_size": 58.3}, "CCSD(T) against ωB97M-V": {"on_each_member's_sign": {"agree": 2, "disagree": 0}, "on_each_pair's_order": {"agree": 1, "disagree": 0}, "mean_difference": 0.035, "mean_absolute_difference_as_percent_of_the_mean_size": 19.4, "mean_absolute_difference_in_changes_between_members_as_percent_of_their_mean_size": 41.7}}}]}